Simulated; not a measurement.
{"formula": "C22H28Cd2Cl2N4O6", "space_group": "P-1", "property": "effective masses", "method": {"name": "r²SCAN+rVV10 without spin–orbit coupling or phonons, as the bare bands' conductivity masses, averaged over each edge's carriers at 300 K", "program": "The DFT code and BoltzTraP2 26.3.1", "known_error": "We have no test on bands as narrow as its holes', whose masses depend strongly on the functional, and whose real carriers often hop as small polarons, while in our tests the electrons' masses of 12 semiconductors were 8% off HSE06's."}, "notes": ["A carrier's mass is the harmonic mean over directions.", "The distance to the next band is the least at one k-point, among the states within 0.1 eV of the edge.", "A density-of-states mass gives the effective density of states at 300 K, and can lie under the conductivity mass where a band isn't parabolic.", "Values are capped at 50 mₑ. A heavier mass is only rough, and the interpolation's noise can make it far too light.", "Coordinates of k are in the reciprocal axes of the conventional cell.", "The remaining notes are on the crystal's structure and ground state.", "The gap in r²SCAN+rVV10 is typically 20 to 30% too narrow, by our tests."], "values": {"electron_mass_mₑ": 2.1, "electron_masses_by_direction_mₑ": {"at 17° from b": 0.82, "at 16° from a": 5.5, "normal to the ab plane": "over 50"}, "electron_density_of_states_mass_mₑ": 4.1, "effective_density_of_conduction_states_at_300_K_per_cm3": 2.1e+20, "conduction_bottom_at": "zone-boundary point k = (0, 0.5, −0.5)", "distance_to_the_next_conduction_band_eV": 0.31, "hole_mass_mₑ": 32, "hole_masses_by_direction_mₑ": {"at 11° from b": 14, "at 14° from a": "over 50", "at 7° from the normal to the ab plane": "over 50"}, "hole_density_of_states_mass_mₑ": 14, "effective_density_of_valence_states_at_300_K_per_cm3": 1.3e+21, "valence_top_at": "near k = (0.27, −0.37, 0.49)", "distance_to_the_next_valence_band_eV": 0.06}, "structure": {"cell": {"a": 7.177, "b": 9.408, "c": 10.245, "alpha": 98.9, "beta": 98.25, "gamma": 90.66}, "sites": [["N", "2i", 0.0175, 0.1849, 0.3071], ["N", "2i", 0.1966, 0.2566, 0.5023], ["H", "2i", 0.0556, 0.6429, 0.1957], ["H", "2i", 0.0545, 0.9215, 0.3689], ["H", "2i", 0.0687, 0.6116, 0.8697], ["H", "2i", 0.2123, 0.9789, 0.519], ["H", "2i", 0.2531, 0.7214, 0.4109], ["H", "2i", 0.251, 0.2458, 0.5988], ["H", "2i", 0.334, 0.5521, 0.5735], ["H", "2i", 0.3829, 0.8154, 0.6358], ["H", "2i", 0.36, 0.4323, 0.8526], ["H", "2i", 0.4181, 0.2695, 0.2898], ["H", "2i", 0.4404, 0.6263, 0.0482], ["H", "2i", 0.5418, 0.3465, 0.7749], ["H", "2i", 0.4304, 0.0781, 0.259], ["H", "2i", 0.4849, 0.8188, 0.9165], ["Cd", "2i", 0.1459, 0.963, 0.8677], ["C", "2i", 0.0167, 0.4248, 0.2262], ["C", "2i", 0.0627, 0.33, 0.3166], ["C", "2i", 0.0865, 0.5656, 0.2634], ["C", "2i", 0.0816, 0.0022, 0.4586], ["C", "2i", 0.0997, 0.146, 0.4198], ["C", "2i", 0.1758, 0.3768, 0.4406], ["C", "2i", 0.2002, 0.6106, 0.3868], ["C", "2i", 0.247, 0.5173, 0.4781], ["C", "2i", 0.359, 0.2069, 0.8495], ["C", "2i", 0.4635, 0.3481, 0.8586], ["C", "2i", 0.4878, 0.8202, 0.7248], ["O", "2i", 0.2711, 0.1475, 0.7389], ["O", "2i", 0.3552, 0.1512, 0.9545], ["O", "2i", 0.3897, 0.8081, 0.8344], ["Cl", "2i", 0.1417, 0.8746, 0.0927]], "relaxed_in": "r²SCAN+rVV10", "starting_structure": "a measured one from the Crystallography Open Database"}, "ground_state": {"method": "r²SCAN+rVV10", "program": "dft", "energy_above_hull_meV_per_atom": 135, "magnetic_order": "none"}, "notes_on_the_results": {"notes": ["The conduction band comes within 0.02 eV of its bottom at the zone-boundary point k = (0, 0.5, 0) too.", "Electrons, whose edge lies at the zone-boundary point k = (0, 0.5, −0.5): 0.82 mₑ at 17° from b, 5.52 at 16° from a and 760 normal to the ab plane, with a harmonic mean of 2.14. Their band comes within 0.02 eV of that edge at the zone-boundary point k = (0, 0.5, 0), where the gap counts as direct. Their density-of-states mass, with all bands and valleys, is 4.11 mₑ. At the edge's own wavevector, the next band lies 0.56 eV higher. Among the states within 0.1 eV of the edge, that vertical distance falls to about 0.31 eV.", "The valence band comes within 0.02 eV of its top at the zone-boundary point k = (0, 0.5, 0) too.", "Holes, whose edge lies at a point near k = (0.27, −0.37, 0.49): 13.9 mₑ at 11° from b, 53 at 14° from a and 370 at 7° from the normal to the ab plane, with a harmonic mean of 32.1. Their band comes within 0.02 eV of that edge at the zone-boundary point k = (0, 0.5, 0), where the gap counts as direct. Their density-of-states mass, with all bands and valleys, is 14.1 mₑ. At the edge's own wavevector, the next band lies 0.14 eV lower. Among the states within 0.1 eV of the edge, that vertical distance falls to about 0.06 eV.", "The remaining notes are on the crystal's structure and ground state.", "Its volume ends 6% smaller than in the measured structure from which it began. The calculation leaves out thermal and zero-point expansion."]}, "run_times": {"this_property": ["r²SCAN+rVV10 single point with band energies, 6 runs (64 atoms, 18 k-points): from 13 s (bands at 1 k-point) to 71 s (bands at 320 k-points) on 16 vCPUs (AMD EPYC), summing to 4.9 min.", "BoltzTraP2, band interpolation and Boltzmann transport (64 atoms, 6 bands, 576 irreducible k-points): 5 s on 4 vCPUs (AMD EPYC).", "Together these used 79 vCPU-minutes."]}}